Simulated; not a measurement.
{"formula": "Tl3DyBi2S6", "space_group": "C2/m", "property": "band gap", "method": {"name": "HSE06, without phonons or spin–orbit coupling, but for the values that name the coupling", "program": "Our DFT code (and our DFT code for the ground state's spin–orbit coupling)", "known_error": "In our tests on 56 compounds of Tl, Pb or Bi, HSE06 without spin–orbit coupling missed the measured gap by 0.5 eV on average, and was usually too wide."}, "notes": ["Real 4f levels can lie within the gap, and absorb light below it.", "In our tests on 16 gaps under 4 eV, HSE06 with the coupling was 0.2 eV narrower than measured on average, and it can be 1 eV narrower in an ionic crystal.", "Coordinates of k are in the reciprocal axes of the conventional cell.", "The remaining notes are on the crystal's structure and ground state.", "Dy is calculated as trivalent, with its 4f electrons held in the core, so their moment and levels are left out. Its PAW file is pslibrary's, regenerated with an added f projector that was set by agreement with VASP."], "structure": {"cell": {"a": 7.039, "b": 12.195, "c": 7.747, "beta": 107.61}, "sites": [["Tl", "2a", 0, 0, 0], ["Tl", "4g", 0, 0.3326, 0], ["Dy", "2d", 0, 0.5, 0.5], ["Bi", "4h", 0, 0.1665, 0.5], ["S", "4i", 0.2441, 0, 0.7077], ["S", "8j", 0.2312, 0.3374, 0.7069]], "relaxed_in": "r²SCAN+rVV10", "starting_structure": "a calculated one from the Alexandria database"}, "values": {"band_gap_eV": 1.5, "gap_type": "indirect", "valence_top_at": "zone-boundary point k = (0, 0, 0.5)", "conduction_bottom_at": "zone-boundary point k = (0, 1, 0)", "least_direct_gap_eV": 1.95, "least_direct_gap_at": "zone-boundary point k = (0, 1, 0)", "band_gap_with_spin_orbit_eV": 1.16, "least_direct_gap_with_spin_orbit_eV": 1.58}, "ground_state": {"method": "r²SCAN+rVV10", "program": "Our DFT code, and our DFT code for spin–orbit coupling", "energy_above_hull_meV_per_atom": 0, "band_gap_eV": 1.18, "band_gap_with_spin_orbit_eV": 0.84, "magnetic_order_without_4f_moments": "none"}, "notes_on_the_results": {"notes": ["The gap with spin–orbit coupling is HSE06's, less the 0.34 eV that the coupling takes from the gap in r²SCAN+rVV10 on this structure. That is only an estimate. The least direct gap with it is estimated in the same way. HSE06 itself wasn't run with the coupling, which the build that ran it can't add with 4f electrons in the core.", "The remaining notes are on the crystal's structure and ground state.", "The earlier builds can't add it with PAW files that hold 4f electrons in the core. The two runs' gaps are 0.84 eV with the coupling and 1.18 eV without it, and the gap that is given adds that change to the ground state's own."]}, "run_times": {"this_property": ["Our DFT code, HSE06 single point with band energies (12 atoms, 48 k-points, bands at 4 k-points): 1.8 min on 16 vCPUs (Intel Xeon)."]}}